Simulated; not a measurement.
{"formula": "Bi2TeSe2", "space_group": "R-3m", "property": "point defect", "of": {"defect": "interstitial Te"}, "method": {"name": "HSE06 supercell at one k-point, with the atoms held where r²SCAN+rVV10 left them after a search in PBEsol, and corrected for its size", "program": "VASP 6.6.1, with our DFT code for the band gap and the permittivities, and pydefect 0.10.1 for the correction", "known_error": "This sort of defect wasn't checked systematically, but donors' levels deeper than 0.1 eV were 0.3 eV from measured ones on average, and anion vacancies' 0.5 eV."}, "notes": ["Charges from +4 to −2 were calculated, in a supercell of 50 atoms whose images lie 11.2 Å apart. There, at one mean-value k-point, away from Γ, VASP relaxed 35 defect structures with PBEsol, and then, with r²SCAN+rVV10, the best at each charge that the defect held. A relaxation stops, often at its first step in the second functional, once it is predicted to gain under 4 meV more in the first or 8 meV in the second, and that gain is counted. One that runs out of steps may have up to 50 meV left. The size correction (after Kumagai and Oba) uses a static permittivity of 16 to 104 by axis.", "The remaining notes are on the crystal's structure and ground state.", "The ground state's two gaps alone don't show whether spin–orbit coupling has inverted the bands.", "Without spin–orbit coupling, the gap in r²SCAN+rVV10 of a compound of Pb, Bi or Po can be far wider than the real one, as it is in PbTe and Bi₂Te₃.", "With spin–orbit coupling a gap in r²SCAN+rVV10 is usually too narrow, unless the bands are inverted, so it needn't be nearer the real one than the gap without."], "caution": "Some of these results are doubtful; see the notes after them.", "values": {"host_band_gap_eV": 1.19, "stable_charges": [4, 0], "further_charges_may_be_stable": true, "transition_levels": [{"charges": "+4/0", "above_valence_band_eV": 0.64, "below_conduction_band_eV": 0.55}]}, "structure": {"cell": {"a": 4.236, "c": 29.873}, "sites": [["Bi", "6c", 0, 0, 0.4043], ["Te", "3a", 0, 0, 0], ["Se", "6c", 0, 0, 0.2122]], "relaxed_in": "r²SCAN+rVV10", "starting_structure": "a calculated one from the Materials Project"}, "ground_state": {"method": "r²SCAN+rVV10", "program": "our DFT code", "energy_above_hull_meV_per_atom": 41, "magnetic_order": "none"}, "notes_on_the_results": {"notes": ["VASP then ran HSE06 on seven of the defect's structures and on the perfect cell, with the atoms held. Those are the states that were stable in r²SCAN or might become so, and the hybrid hasn't tested any other charge. The valence-band top is the perfect cell's highest level, moved by r²SCAN's step from its k-point to the true top, and the gap of 1.2 eV is HSE06's by our DFT code. These values leave out spin–orbit coupling, which narrows the ground state's gap by 0.92 eV.", "As the Fermi level rises through the gap, the defect's charge goes from +4 to 0. (+4/0) lies 0.64 eV above the valence-band top and 0.55 eV below the conduction-band bottom. It takes more than one electron at once (negative U), and there the charge +3 lies 0.22 eV higher, +2 lies 0.06 eV higher and +1 lies 0.34 eV higher. No negative state was found to be stable in the gap (though the crossing (0/−2) lies only 0.01 eV inside the conduction band).", "Counting from the valence-band top, the study from r²SCAN+rVV10's energies, in the same gap, has (+4/0) at 0.60 eV; (0/−2) at 1.16 eV.", "At a charge of 0, it has 2 Se at 2.56 to 3.08 Å and 1 Bi at 2.91 Å, and one Se atom has moved 1.5 Å away from it. At a charge of +4, it has 3 Se at 2.86 to 2.98 Å, 3 Te at 2.95 Å and 1 Bi at 3.47 Å, and one Bi atom has moved 2.8 Å away from it.", "Only its likeliest places were calculated, so a lower one may have been missed. At a charge of +4 it has pushed one Bi so far that it may have taken that atom's site, and left that atom as the interstitial. The two may then cost less apart. Only the nearest neighbours are listed, so longer bonds may be left out.", "The remaining notes are on the crystal's structure and ground state.", "Another structure of this formula, one from the Materials Project in space group R3m, lies 40 meV per atom below the crystal."]}, "run_times": {"this_property": ["Our DFT code, r²SCAN single point, 2 runs (5 atoms): 6 s (81 k-points) and 6 s (338 k-points) on 4 vCPUs (Intel Xeon).", "Our DFT code, r²SCAN single point with band energies, 4 runs (5 atoms): from 5 s (121 k-points, bands at 4 k-points) to 8 s (81 k-points, bands at 59 k-points) on 4 vCPUs, summing to 26 s.", "Our DFT code, HSE06 single point with band energies (5 atoms, 100 k-points, bands at 7 k-points): 65 s on 16 vCPUs (AMD EPYC).", "Our DFT code, r²SCAN DFPT Γ-point phonons, permittivity and Born charges with their ground state (5 atoms, 200 k-points, 1,350-point k-mesh for the density and further k-points of its own for the field's response): 44 s on 16 vCPUs (AMD EPYC).", "pydefect, finite-size charge corrections, 38 runs: 2 to 4 s each on 4 vCPUs, summing to 1.7 min.", "Its runs, timed or not, include those on the perfect crystal, and the semilocal search for the defect's structures."]}}